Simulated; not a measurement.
{"formula": "Hg2RuBr8", "space_group": "P-1", "property": "magnetic ground state among collinear orders", "method": {"name": "r²SCAN+rVV10", "program": "dft", "known_error": "On insulators without a U in our tests, it told rightly whether a magnet has a net moment or is an antiferromagnet in 124 of 135, missed measured ordered moments by 0.4 μB on average, and gave an order to 9 of 22 that really have none. Its competing phases and elements may have used any of our builds. Put on one zero, their energies agreed within 0.13 meV per atom in nine of ten, but about one magnetic run in fifty ended in another state."}, "notes": ["The moments are spins alone, and a site's is that within a sphere whose radius is about 0.4 of its atom's shortest bond. That holds only a third to three quarters of a 4d or 5d ion's spin.", "A label such as Br2 counts that element's sites, in the structure's order.", "The values with spin–orbit coupling rest on a further run, with no atom moved and the spins started along c. All the others leave it out.", "Without a U, the gap in r²SCAN+rVV10 of a compound with moments on an open d shell can be several times too narrow.", "The magnetic orders were compared without spin–orbit coupling, which is strong on Ru, and can change which is lowest."], "caution": "Some of these results are doubtful; see the notes after them.", "structure": {"cell": {"a": 6.757, "b": 7.156, "c": 7.399, "alpha": 113.19, "beta": 90.44, "gamma": 90.16}, "sites": [["Hg", "2i", 0.476, 0.7268, 0.7218], ["Ru", "1a", 0, 0, 0], ["Br", "2i", 0.1412, 0.6529, 0.8947], ["Br", "2i", 0.1565, 0.0971, 0.3268], ["Br", "2i", 0.2977, 0.1144, 0.8721], ["Br", "2i", 0.3519, 0.6298, 0.3436]], "relaxed_in": "r²SCAN+rVV10", "starting_structure": "a calculated one from the Alexandria database"}, "values": {"magnetic_order": "antiferromagnetic", "kind_of_order_is_decided_in_this_method": true, "net_moment_μB_per_formula_unit": 0.0, "site_moments_μB": {"Ru": [1.29, -1.29], "Br2": [0.07, -0.07], "Br3": [0.03, -0.03]}, "with_spin_orbit": {"sizes_of_spin_moments_μB": {"Ru": 1.27}}, "without_it_on_the_same_k_points": {"sizes_of_spin_moments_μB": {"Ru": 1.29}}, "list_of_orders": [{"order": "the ground state's order (spins opposed in none of the Ru–Ru pairs at 6.76 Å, all at 7.16 Å and none at 7.40 Å)", "energy_meV_per_magnetic_atom": -4.1}, {"order": "spins opposed in none of the Ru–Ru pairs at 6.76 Å, all at 7.16 Å and all at 7.40 Å", "energy_meV_per_magnetic_atom": -4.0}, {"order": "spins opposed in none of the Ru–Ru pairs at 6.76 Å, none at 7.16 Å and all at 7.40 Å", "energy_meV_per_magnetic_atom": -2.7}, {"order": "parallel spins", "energy_meV_per_magnetic_atom": 0}, {"order": "spins opposed in all of the Ru–Ru pairs at 6.76 Å, all at 7.16 Å and all at 7.40 Å", "energy_meV_per_magnetic_atom": 4.6}]}, "ground_state": {"method": "r²SCAN+rVV10", "program": "dft", "energy_above_hull_meV_per_atom": 19}, "notes_on_the_results": {"notes": ["By their coarse meshes of k-points, the list's energies can be several meV off.", "The crystal's relaxation began in space group C2/m with 11 atoms in the primitive cell, and didn't keep that symmetry.", "Spins are parallel out to 6.76 Å, and opposed in all of the Ru–Ru pairs at 7.16 Å and in none at 7.40 Å. The spins form alternating (010) layers, 6.6 Å apart. With its spins parallel, the net moment is 2.00 μB per formula unit, which counts the spin outside the spheres too.", "This is the lowest state found from 23 collinear starts. The list's distances and energies, per Ru, are from rougher runs with fewer k-points, on one structure close to the final one. With the two compared states relaxed and with the full k-points, this state lies 4.0 meV per Ru below parallel spins. The list leaves out further states, from +6.6 up.", "Parallel spins gain 390 meV per Ru by a distortion that changes the crystal's symmetry, to which an opposed order led, and the comparison allows for that."]}}